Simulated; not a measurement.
{"formula": "SrMgVF6", "space_group": "P-31c", "property": "band gap", "method": {"name": "HSE06, without phonons or spin–orbit coupling", "program": "dft", "known_error": "In our tests on 44 magnetic insulators of 3d metals, HSE06 missed the measured gap, mostly an edge of absorption, by 0.7 eV on average, and was usually too wide."}, "notes": ["Excitations within a partly filled d shell can absorb light far below this gap.", "The remaining notes are on the crystal's structure and ground state.", "r²SCAN+U can choose the wrong magnetic order, or give one to a crystal that really has none."], "caution": "The crystal's structure or ground state is in some doubt; see the notes after the results.", "values": {"band_gap_eV": 3.57, "gap_type": "direct", "valence_top_at": "Γ", "conduction_bottom_at": "Γ", "least_direct_gap_eV": 3.57, "sizes_of_the_largest_moments_within_atomic_spheres_μB": {"V": 2.29}}, "structure": {"cell": {"a": 5.352, "c": 10.333}, "sites": [["Sr", "2b", 0, 0, 0], ["Mg", "2c", "1/3", "2/3", 0.25], ["V", "2d", "2/3", "1/3", 0.25], ["F", "12i", 0.0136, 0.3672, 0.144]], "relaxed_in": "r²SCAN+U (U = 1 eV on V)", "starting_structure": "a calculated one from the Alexandria database"}, "ground_state": {"method": "r²SCAN+U", "program": "dft", "energy_above_hull_meV_per_atom": 29, "band_gap_eV": 2.57, "magnetic_order": "ferromagnetic", "kind_of_order_is_decided_in_this_method": false}, "notes_on_the_results": {"notes": ["Both edges belong to the majority spin.", "The remaining notes are on the crystal's structure and ground state.", "The magnetic order is undecided, since the lowest states are too close to rank with confidence.", "The gap depends on the order: in r²SCAN+U and on the same k-points, another state, with opposed spins and no net moment, has a gap that is 0.12 eV wider."]}, "run_times": {"this_property": ["HSE06 single point with band energies (18 atoms, 32 k-points, bands at 1 k-point, spin-polarised): 57 s on 16 vCPUs (AMD EPYC)."]}}